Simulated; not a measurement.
{"formula": "HfBe", "space_group": "Cmcm", "property": "optical response and colour of a metal", "method": {"name": "r²SCAN", "program": "dft", "known_error": "In our tests on 21 metals, its reflectance near 633 nm missed the measured one by 4 percentage points in the median, but by 19 to 28 in copper, TiN and AuAl₂, and in an earlier test by 38 in VN."}, "notes": ["The spectrum is that of independent particles, without local fields or spin–orbit coupling. The free electrons' damping isn't calculated, but taken as 0.1 eV. The transitions between bands are smeared by 0.1 eV, and their lifetimes, which would smooth peaks and dips, are left out.", "A reflectance is a flat surface's at normal incidence, and the colour is that of its mirror reflection in daylight. They and ε are means over polarisations. The film is free-standing and has that mean ε, and the sunlight is AM1.5G. The sphere is far smaller than the wavelength, and a value for a range is a mean over photon energy.", "These are the figures of the magnetic order that is given, and can change much with that order. The plasma energy and colour can be far off if the moments are false.", "The lowest plasmon is taken as the first energy at which ε₁ rises through zero with an ε₂ under 2, or under 5 if that zero is sharp. The strongest peak of energy loss can lie far higher. Over 8 eV ε₁ often grazes zero, so the plasmon can be many eV wide, and another zero could have counted. Its energy hasn't been tested against measurement.", "The remaining notes are on the crystal's structure and ground state.", "A real form can lie above another if it is made at high pressure or temperature. DFT can also misrank two forms, as r²SCAN puts rutile above anatase, and hcp Co above bcc."], "caution": "The crystal's structure or ground state is in some doubt; see the notes after the results.", "values": {"unscreened_plasma_energy_of_free_electrons_eV": 4.61, "least_unscreened_plasma_energy_over_polarisations_eV": 3.53, "polarisation_of_plasmon_and_onset": "along a", "lowest_plasmon_eV": 18.25, "interband_onset_eV": null, "reflectance_percent": {"450 nm": 39, "550 nm": 50, "633 nm": 55, "650 nm": 55}, "permittivity_at_633_nm": {"ε1": -4.4, "ε2": 14}, "interband_ε2": {"0.5 eV": 56, "0.75 eV": 43, "1 eV": 32, "1.25 eV": 22, "1.5 eV": 15, "2 eV": 13, "3 eV": 7.0, "5 eV": 7.9}, "plasmonic_quality_−ε1/ε2_at_633_nm": 0.31, "colour_CIELAB": {"L*": 76, "a*": 0, "b*": 12, "C*": 12}, "sunlight_absorbed_by_an_opaque_piece_percent": 42, "daylight_through_a_10_nm_film_percent": 37, "width_of_hyperbolic_range_eV": 0.0, "absorption_of_a_small_sphere_in_water_um2_per_um3": {"400 to 700 nm": 24, "700 to 1350 nm": 7.1}, "mean_interband_ε2_from_800_to_2500_nm": 32}, "structure": {"cell": {"a": 3.317, "b": 10.032, "c": 3.729}, "sites": [["Hf", "4c", 0, 0.1503, 0.25], ["Be", "4c", 0, 0.439, 0.25]], "relaxed_in": "r²SCAN", "starting_structure": "a calculated one from the Materials Project"}, "ground_state": {"method": "r²SCAN", "program": "dft", "energy_above_hull_meV_per_atom": 45, "magnetic_order": "ferromagnetic", "kind_of_order_is_decided_in_this_method": false}, "notes_on_the_results": {"notes": ["The free electrons' plasma energy is 4.61 eV (5.6 along a, 3.5 along b and 4.5 along c). The plasmon is given for light polarised along a, where the crystal conducts best. That polarisation's ε₁ first rises through zero at 3.61 eV, but with an ε₂ of 7.4 that is too damped to count as a plasmon. The lowest zero that is sharp, or has little loss, is the plasmon at 18.25 eV.", "Up to 8 eV, the mean ε₂ of the transitions between bands has a local peak of 56 at 0.5 eV. For light polarised along a, the ε₂ of the transitions between bands is already over 1 at 0.3 eV, the lowest energy that is looked at, so no onset is given. A clear window, in which it stays under 1 just above the plasmon, is looked for only where the plasmon lies under 5 eV.", "At 633 nm, by axis, ε is −8.5 + 17i along a, −3.9 + 12i along b and −0.74 + 14i along c. Depending on the polarisation, it reflects 63% along a, 53% along b and 48% along c, a contrast of 14 points by the unrounded values.", "The absorption of a small sphere of it in water has no strong, clear peak between 0.5 and 5 eV. The sphere's plasmon needs ε₁ near −3.5 and a small ε₂.", "From 5.81 eV to 7.50 eV, ε₁ is negative for one polarisation and positive for another, and that is the widest of several such stretches. But to count as hyperbolic it has to be larger in size than ε₂ in both, and no such range is 0.05 eV wide. Within that stretch it comes nearest at 6.80 eV, where ε is 1.9 + 7.2i along a, −1.7 + 6.7i along b and −1.7 + 6.8i along c.", "The remaining notes are on the crystal's structure and ground state.", "Another structure of this formula, one built by analogy in space group Pm-3m, lies 7 meV per atom below the crystal.", "The magnetic order is undecided, since the lowest states are too close to rank with confidence. DFT often gives a metal weak moments that the real one lacks, so this one's may not be real."]}, "run_times": {"this_property": ["r²SCAN single point with independent-particle optics (4 atoms, 3,600 k-points, 30 empty bands, spin-polarised): 3.0 min on 16 vCPUs (AMD EPYC)."]}}